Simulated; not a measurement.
{"formula": "MnFeGe", "space_group": "P-3m1", "property": "shifts of the vibrations at Γ with pressure", "method": {"name": "harmonic modes at Γ, from force constants by displacements in r²SCAN, in cells with 2% less and more volume, with the shape and atoms relaxed, in the same magnetic order", "program": "The DFT code, with our own scripts for the modes and their slopes", "known_error": "In our only test on a metal, Sb, the slope was nearly twice the measured one, while in 14 insulators without moments, half of 62 measured slopes, all under 10 cm⁻¹ per GPa, were met within 0.4."}, "notes": ["A Grüneisen parameter is −d ln ν/d ln V, and a slope is that times the frequency over the bulk modulus, both at zero pressure and 0 K.", "In our tests, two codes' Grüneisen parameters differed by up to 0.15 for lines above 170 cm⁻¹, and mostly by up to 0.4 for those from 90 to 150, and none under 90 was compared. For a line near 90 cm⁻¹ that pressure softens fast, they were −5.9 and −4.4.", "The k-points can move a metal's low modes far: in our tests a denser mesh raised one by half in one metal, and made a large imaginary one real in another.", "The remaining notes are on the crystal's structure and ground state.", "r²SCAN puts the magnetic metals Cr, Fe and Co too low in energy beside many of their compounds, so one that has been made can seem unstable, most of all where that element is among its competing phases.", "r²SCAN can give a metal moments that are too large, or that the real one lacks, and can choose the wrong order.", "r²SCAN's large moments on Mn made several metals' volumes over 5% too large in our tests."], "caution": "Some of these results are doubtful; see the notes after them.", "structure": {"cell": {"a": 4.132, "c": 5.325}, "sites": [["Mn", "1a", 0, 0, 0], ["Mn", "1b", 0, 0, 0.5], ["Fe", "2d", "1/3", "2/3", 0.2014], ["Ge", "2d", "1/3", "2/3", 0.7387]], "relaxed_in": "r²SCAN", "starting_structure": "a calculated one from the Open Quantum Materials Database"}, "values": {"highest_mode_slope_cm-1_per_GPa": 3.4, "highest_mode_gruneisen_parameter": 1.08, "least_gruneisen_parameter_of_modes_from_50_cm-1": 0.99, "modes": [{"frequency_cm-1": 130, "symmetry": "Eg", "allowed_in": "Raman", "gruneisen_parameter": 1.4, "slope_cm-1_per_GPa": 2.1, "kinetic_energy_and_motion": "Ge 58%, Fe 42%"}, {"frequency_cm-1": 154, "symmetry": "Eu", "allowed_in": "infrared", "gruneisen_parameter": 3.1, "slope_cm-1_per_GPa": 5.5, "kinetic_energy_and_motion": "Mn 93%"}, {"frequency_cm-1": 160, "symmetry": "A1g", "allowed_in": "Raman", "gruneisen_parameter": 1.6, "slope_cm-1_per_GPa": 2.9, "kinetic_energy_and_motion": "Ge 65%, Fe 35%"}, {"frequency_cm-1": 161, "symmetry": "A2u", "allowed_in": "infrared", "gruneisen_parameter": 1.1, "slope_cm-1_per_GPa": 1.9, "kinetic_energy_and_motion": "Mn 53%, Ge 47%"}, {"frequency_cm-1": 199, "symmetry": "A2u", "allowed_in": "infrared", "gruneisen_parameter": 1.7, "slope_cm-1_per_GPa": 3.9, "kinetic_energy_and_motion": "Fe 62%, Mn 25%; stretches Fe–Ge"}, {"frequency_cm-1": 220, "symmetry": "Eu", "allowed_in": "infrared", "gruneisen_parameter": 1.26, "slope_cm-1_per_GPa": 3.2, "kinetic_energy_and_motion": "Mn 72%, Ge 25%"}, {"frequency_cm-1": 220, "symmetry": "A1g", "allowed_in": "Raman", "gruneisen_parameter": 1.79, "slope_cm-1_per_GPa": 4.5, "kinetic_energy_and_motion": "Fe 65%, Ge 35%; stretches Fe–Ge"}, {"frequency_cm-1": 247, "symmetry": "A2u", "allowed_in": "infrared", "gruneisen_parameter": 1.91, "slope_cm-1_per_GPa": 5.4, "kinetic_energy_and_motion": "Mn 92%"}, {"frequency_cm-1": 274, "symmetry": "Eu", "allowed_in": "infrared", "gruneisen_parameter": 0.99, "slope_cm-1_per_GPa": 3.1, "kinetic_energy_and_motion": "Fe 60%, Ge 35%; stretches Fe–Ge"}, {"frequency_cm-1": 277, "symmetry": "Eg", "allowed_in": "Raman", "gruneisen_parameter": 1.08, "slope_cm-1_per_GPa": 3.4, "kinetic_energy_and_motion": "Fe 58%, Ge 42%; stretches Fe–Ge"}], "bulk_modulus_GPa": 87, "percent_change_of_axes_for_1_percent_of_volume": {"a": 0.17, "c": 0.66}}, "ground_state": {"method": "r²SCAN", "program": "dft", "energy_above_hull_meV_per_atom": 97, "magnetic_order": "ferrimagnetic"}, "notes_on_the_results": {"notes": ["If it's really a metal, free electrons largely hide the infrared lines.", "Its harmonic spectrum, by frozen waves, leaves it unsettled whether any mode is imaginary. The lowest came out at 5i cm⁻¹ at L.", "The remaining notes are on the crystal's structure and ground state.", "The crystal's relaxation began in space group P6_3/mmc with 6 atoms in the primitive cell, and didn't keep that symmetry.", "The crystal lies 97 meV per atom above another structure of this formula, one built by analogy with a form of MnNiGe, in space group Pnma.", "Against the structure on which the magnetic orders were first compared, the lowest one's relaxation strains the crystal by up to 1.3% and shifts atoms by up to 0.26 Å."]}, "run_times": {"this_property": ["r²SCAN relaxation in a fixed cell, 5 runs (6 atoms, 1,152 k-points, spin-polarised): from 12 s (2 steps) to 28 s (3 steps) on 16 vCPUs, summing to 82 s.", "r²SCAN finite-difference Γ-point phonons with their ground state, 3 runs (6 atoms, 1,152 k-points, spin-polarised): 3.9 to 4.2 min each on 16 vCPUs (AMD EPYC), summing to 12 min.", "Together these used 3.6 vCPU-hours."]}}